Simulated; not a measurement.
{"formula": "ZnGeP2", "space_group": "I-42d", "property": "point defect", "of": {"defect": "Al on Zn's site"}, "method": {"name": "r²SCAN supercell at one k-point, searched from several starting structures in PBEsol, corrected for its size, and set against HSE06's band edges", "program": "VASP 6.6.1, with our DFT code for the band edges and the permittivity, and pydefect 0.10.1 for the correction", "known_error": "Twenty donors' levels were 0.15 eV from measured ones on average, but the seven deeper than 0.1 eV were 0.4 off and the worst 1.4; formation energies were 0.5 eV off for Schottky and Frenkel pairs, nearly all in halides, and a like calculation of neutral oxygen vacancies was 0.8 eV off."}, "notes": ["Charges from +1 to −1 were calculated, in a supercell of 48 atoms whose images lie 10.1 Å apart. There, at one mean-value k-point, away from Γ, VASP relaxed seven defect structures with PBEsol, and then, with r²SCAN, the best at each charge that the defect held. A relaxation stops, often at its first step in the second functional, once it is predicted to gain under 4 meV more in the first or 8 meV in the second, and that gain is counted. One that runs out of steps may have up to 50 meV left. The size correction (after Kumagai and Oba) uses a static permittivity of 12.1 to 12.4 by axis.", "A DX centre isn't ruled out, since the search has missed that deep state of charge −1 in other such donors. Only the nearest neighbours are listed, so longer bonds may be left out.", "The remaining notes are on the crystal's structure and ground state.", "The gap in r²SCAN is typically 20 to 30% too narrow, by our tests."], "caution": "The crystal's structure or ground state is in some doubt; see the notes after the results.", "structure": {"cell": {"a": 5.447, "c": 10.73}, "sites": [["Zn", "4a", 0, 0, 0], ["Ge", "4b", 0, 0, 0.5], ["P", "8d", 0.2542, 0.25, 0.125]], "relaxed_in": "r²SCAN", "starting_structure": "a measured one from the Crystallography Open Database"}, "values": {"host_band_gap_eV": 1.89, "stable_charges": [1, 0], "further_charges_may_be_stable": true, "transition_levels": [{"charges": "+1/0", "above_valence_band_eV": 1.85, "below_conduction_band_eV": 0.03, "kind": "shallow donor"}], "formation_energy_with_fermi_level_at_valence_band_top_eV": {"+1": -0.65, "0": 1.21}, "formation_energy_with_fermi_level_in_mid_gap_eV": 0.3, "growth_for_these_energies": {"favours_the_defect": "most", "chemical_potentials_from_elements_at_0_K_eV": {"Al": -1.44, "Zn": -1.06}, "in_equilibrium_with": ["solid AlP from the Materials Project", "solid GeP from the Materials Project"]}}, "ground_state": {"method": "r²SCAN", "program": "our DFT code", "energy_above_hull_meV_per_atom": 0, "magnetic_order": "none"}, "notes_on_the_results": {"notes": ["Aligned by the mean electrostatic potential, HSE06's valence-band top lies 0.29 eV below r²SCAN's, and its conduction-band bottom 0.16 eV above r²SCAN's, whose gap is 1.45 eV with the supercell's settings. Unless it is said below, a deep level stays put while those edges move, so its depth changes by that edge's shift.", "The level (+1/0) is shallow: no deeper state of its electron was found by a search that began in PBEsol, and a hydrogen-like model with a calculated band mass of 0.38 free-electron masses binds it by roughly 0.034 eV.", "At a charge of +1, it has 4 P at 2.37 Å, where Zn had 4 P at 2.36 Å.", "With the Fermi level less than 0.65 eV above the valence-band top its energy is below zero, so it would form until it had pushed the Fermi level back.", "The remaining notes are on the crystal's structure and ground state.", "Learned potentials relaxed some other structures of this formula and put them higher, and DFT didn't calculate them, so one may still be lower."]}, "run_times": {"this_property": ["Our DFT code, r²SCAN single point (8 atoms, 75 k-points): 3 s on 4 vCPUs (AMD EPYC).", "Our DFT code, HSE06 single point with band energies (8 atoms, 5×5×5 k-mesh, bands at 3 k-points): 34 s on 16 vCPUs (AMD EPYC).", "Our DFT code, r²SCAN single point with band energies (8 atoms, 147 k-points, bands at 4 k-points): 4 s on 4 vCPUs (AMD EPYC).", "Our DFT code, r²SCAN DFPT Γ-point phonons, permittivity and Born charges with their ground state (8 atoms, 5×5×5 k-mesh, 6×6×6 k-mesh for the field's response in a reduced basis): 2.2 min on 16 vCPUs (Intel Xeon).", "pydefect, finite-size charge corrections, 7 runs: 2 s each on 4 vCPUs (Intel Xeon), summing to 14 s.", "Its runs, timed or not, include those on the perfect crystal, and any on an element, but not those behind its hull of competing phases."]}}